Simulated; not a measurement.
{"formula": "Cd2Sn2Sb3As", "space_group": "C2", "property": "Seebeck coefficient against doping and temperature", "of": {"carriers": "holes"}, "method": {"name": "Boltzmann equation at a constant relaxation time, on r²SCAN's bands with spin–orbit coupling and without rVV10", "program": "The DFT code and BoltzTraP2 26.3.1", "known_error": "In our tests on six undoped semimetals at 300 K, it had the wrong sign in four, and missed the measured coefficients by 9 to 177 μV/K. In later tests with the DFT code on ScAs and WSi₂, whose bands overlap by over 1 eV, it had the right signs, and missed their small coefficients by up to 7 μV/K. In our tests on 18 doped crystals with gaps under 1 eV in r²SCAN, it missed 76 measured coefficients by 24 μV/K in the median, and nine in ten by under 100."}, "notes": ["BoltzTraP2 interpolated the bands from 492 k-points that symmetry leaves distinct, and misses further points near the edges by about 3 meV.", "The undoped values hang on the gap, and the coefficient above all on the assumption that electrons and holes have the same relaxation time.", "Each mass is that of one parabolic band with as many holes and the same conductivity or Seebeck coefficient. Those are of the holes alone, and count the undoped crystal's own among them.", "The values without an axis are for grains of all orientations side by side. In so low a symmetry the axes are the conductivity's principal ones, which are found anew at each doping and temperature.", "While one sign of carrier conducts, the coefficient depends on how the relaxation time changes with energy, and not on its length. The second set of values has scattering in proportion to the density of states, which in doped crystals missed measurements by more, nearly always falling short, and sometimes had the wrong sign.", "Doping only moves the Fermi level in the static crystal's bands, which is crude at 10²¹ per cm³. Phonon drag and polarons are left out, and whether the crystal can be so doped or so heated isn't calculated."], "caution": "Some of these results are doubtful; see the notes after them.", "structure": {"cell": {"a": 14.137, "b": 6.447, "c": 6.411, "beta": 116.45}, "sites": [["Cd", "4c", 0.1186, 0, 0.8557], ["Sn", "4c", 0.1219, 0.5242, 0.3823], ["Sb", "2a", 0, 0.2658, 0], ["Sb", "4c", 0.2497, 0.2648, 0.7544], ["As", "2b", 0, 0.7587, 0.5]], "relaxed_in": "r²SCAN+rVV10", "starting_structure": "a calculated one from the Open Quantum Materials Database"}, "values": {"net_doping_per_cm3": [1e+18, 1e+19, 1e+20, 1e+21], "seebeck_coefficient_microvolt_per_K": {"300 K": [9, 178, 76, 30], "600 K": [-54, 117, 141, 59], "900 K": [-82, 1, 179, 85]}, "seebeck_coefficient_with_scattering_by_density_of_states_microvolt_per_K": {"300 K": [-133, -104, 34, 0], "600 K": [-71, -118, 0, 4], "900 K": [-49, -70, -74, 9]}, "seebeck_coefficient_by_axis_microvolt_per_K": {"best conducting": {"300 K": [10, 170, 74, 29], "600 K": [-48, 116, 137, 57], "900 K": [-71, 9, 175, 84]}, "second": {"300 K": [20, 184, 77, 29], "600 K": [-56, 123, 142, 58], "900 K": [-91, -4, 180, 84]}, "third": {"300 K": [-4, 185, 79, 31], "600 K": [-62, 111, 145, 62], "900 K": [-88, -5, 183, 89]}}, "conductivity_over_relaxation_time_1e18_per_ohm_m_s": {"300 K": [0.33, 0.84, 6.7, 49], "600 K": [1.1, 1.2, 6.4, 48], "900 K": [2.5, 2.4, 6.3, 46]}, "conductivity_over_relaxation_time_by_axis_1e18_per_ohm_m_s": {"best conducting": {"300 K": [0.45, 1.1, 8.2, 57], "600 K": [1.4, 1.5, 7.9, 56], "900 K": [3.0, 2.8, 7.6, 54]}, "second": {"300 K": [0.28, 0.78, 6.3, 47], "600 K": [1.0, 1.1, 6.1, 46], "900 K": [2.4, 2.2, 5.9, 44]}, "third": {"300 K": [0.27, 0.63, 5.5, 43], "600 K": [0.97, 0.96, 5.3, 42], "900 K": [2.2, 2.0, 5.2, 40]}}, "undoped_seebeck_coefficient_microvolt_per_K": {"300 K": -70, "600 K": -74, "900 K": -91}, "undoped_seebeck_coefficient_with_scattering_by_density_of_states_microvolt_per_K": {"300 K": -102, "600 K": -63, "900 K": -47}, "undoped_seebeck_coefficient_by_axis_microvolt_per_K": {"best conducting": {"300 K": -67, "600 K": -67, "900 K": -79}, "second": {"300 K": -69, "600 K": -78, "900 K": -99}, "third": {"300 K": -78, "600 K": -81, "900 K": -96}}, "undoped_conductivity_over_relaxation_time_1e18_per_ohm_m_s": {"300 K": 0.4, "600 K": 1.2, "900 K": 2.6}, "undoped_conductivity_over_relaxation_time_by_axis_1e18_per_ohm_m_s": {"best conducting": {"300 K": 0.53, "600 K": 1.5, "900 K": 3.1}, "second": {"300 K": 0.34, "600 K": 1.1, "900 K": 2.4}, "third": {"300 K": 0.33, "600 K": 1.0, "900 K": 2.2}}, "undoped_carriers_of_each_sign_per_cm3": {"300 K": 6.4e+17, "600 K": 2.9e+18, "900 K": 9.6e+18}, "fermi_level_below_the_valence_band_top_eV": {"300 K": [-0.03, 0.03, 0.15, 0.48], "600 K": [-0.09, -0.03, 0.13, 0.47], "900 K": [-0.12, -0.08, 0.1, 0.44]}, "conductivity_mass_in_electron_masses": {"300 K": [0.32, 0.35, 0.42, 0.58], "600 K": [0.39, 0.4, 0.44, 0.59], "900 K": [0.44, 0.44, 0.47, 0.61]}, "seebeck_mass_in_electron_masses": {"300 K": [0.4, 0.44, 0.57, 0.99], "600 K": [0.52, 0.53, 0.62, 1.0], "900 K": [0.62, 0.62, 0.68, 1.0]}, "highest_power_factor_over_relaxation_time_1e10_W_per_m_K2_s": {"300 K": 4.3, "600 K": 17, "900 K": 33}, "doping_at_that_power_factor_per_cm3": {"300 K": 1e+21, "600 K": 1e+21, "900 K": 1e+21}, "seebeck_coefficient_at_that_power_factor_microvolt_per_K": {"300 K": 30, "600 K": 59, "900 K": 85}, "with_a_coefficient_of_at_least_100_microvolt_per_K": {"highest_power_factor_over_relaxation_time_1e10_W_per_m_K2_s": {"300 K": 3.9, "600 K": 15, "900 K": 33}, "doping_at_that_power_factor_per_cm3": {"300 K": 5e+19, "600 K": 2e+20, "900 K": 7e+20}, "seebeck_coefficient_at_that_power_factor_microvolt_per_K": {"300 K": 101, "600 K": 101, "900 K": 100}}, "gap_of_these_bands_eV": 0.02}, "ground_state": {"method": "r²SCAN+rVV10", "program": "dft", "energy_above_hull_meV_per_atom": 9, "magnetic_order": "none"}, "notes_on_the_results": {"notes": ["The undoped crystal's own electrons and holes change the coefficient by 10 μV/K or more up to 10¹⁹ per cm³ at 300 K, up to 10¹⁹ at 600 K and up to 10²⁰ at 900 K, and the second set's often at heavier doping and lower temperature too. Those values, of which some even have their sign reversed, hang on the gap, and on giving electrons and holes the same relaxation time. r²SCAN usually makes a gap too narrow. HSE06 gives these bands a gap of 0.04 eV.", "The bands have a gap of 0.02 eV, against a gap or overlap of under 0.05 eV without spin–orbit coupling. A narrow gap or an overlap can change much with the method, and these results with it.", "Within 0.3 eV of their top, the valence bands have maxima at a point near k = (0, 0.03, 0.01) (one valley, with one spin), at a point near k = (0, 0.03, 0.03) (one valley, with one spin, 0.02 eV lower) and at Γ (one valley, 0.24 eV lower). Here k is in the reciprocal axes of the conventional cell. Valleys with a barrier of under 15 meV between them count as one. Where the coupling parts the spins, a valley that is named for a point may lie beside it.", "If the real crystal has a gap, even HSE06 may leave it too narrow or closed, since the structure was relaxed without one, which can move the bonds that set it.", "The highest power factor is sought among the dopings of 10¹⁷ to 10²¹ per cm³ that give the coefficient the carriers' own sign, and leave the Fermi level within 0.5 eV of the gap. At 300, 600 and 900 K it is still rising at one of those limits. At 300, 600 and 900 K its coefficient is under 100 μV/K in size, so the carriers' own conduction of heat would leave a poor thermoelectric.", "The remaining notes are on the crystal's structure and ground state.", "The ground state's bands, in r²SCAN+rVV10, touch or overlap only slightly, and that functional can close a real gap."]}, "run_times": {"this_property": ["r²SCAN single point (8 atoms, 32 k-points): 9 s on 4 vCPUs (AMD EPYC).", "r²SCAN single point (8 atoms, 320 k-points): 18 s on 16 vCPUs (AMD EPYC).", "r²SCAN single point with band energies (8 atoms, 200 k-points, bands at 242 k-points): 27 s on 16 vCPUs (AMD EPYC).", "r²SCAN single point with band energies, 3 runs (8 atoms, 200 k-points): from 30 s (bands at 4 k-points) to 35 s (bands at 16 k-points) on 4 vCPUs (AMD EPYC), summing to 97 s.", "r²SCAN+SOC single point with band energies, 4 runs (8 atoms, 200 k-points): from 52 s (bands at 44 k-points) to 1.8 min (bands at 178 k-points) on 16 vCPUs (AMD EPYC), summing to 6.0 min.", "BoltzTraP2, band interpolation and Boltzmann transport (8 atoms, 10 bands, 492 irreducible k-points): 23 s on 4 vCPUs (AMD EPYC).", "BoltzTraP2, band interpolation and search for valleys (8 atoms, 10 bands, 492 irreducible k-points): 19 s on 4 vCPUs (AMD EPYC).", "Together these used 2.0 vCPU-hours."]}}